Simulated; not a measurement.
{"material": "amorphous SiO₂/largely crystalline HfO₂ with an oxide layer of 50% Cs and 50% Nb", "family": "dipole layers between amorphous silica and largely crystalline hafnia", "design": {"dopant": "Cs", "codopant": "Nb", "share": 50}, "added_cations_1e14_per_cm2": {"Cs": 3.63, "Nb": 3.63}, "method": "Learned potentials made this structure. NEP89 quenched the two films, and PET-MAD relaxed them, and then, with every mass set to 25 u, melted the middle of the stack at 5000 K, held it at 3200 K for 4.5 ps, cooled it to 1400 K in 9 ps and then to 100 K, and relaxed it. r²SCAN at 500 eV (PAW, Γ point, dipole correction) then relaxed it for up to 12 steps, towards 0.12 eV/Å. Atoms tagged 0 stayed where the potentials put them, and those tagged 2 moved as one body. The undoped stacks' and crystalline oxides' values were calculated beforehand in the DFT code, with the same PAW files. A threshold shift is the vacuum step of a blank, which is the same stack with a layer of HfO₂, less this stack's.", "check_against_measurements": "This method missed its check: for six elements, differences between mean shifts were 0.32 V off, where 0.25 was allowed and predicting no change gives 0.44. That supports a large change's direction, and not its size. The other quantities are unchecked. No measured shift was compared for Cs. No measured shift was compared for Nb.", "limits": "There is no silicon channel, gate metal or fixed charge, and the layer was put at the interface by hand. The potentials have no explicit long-range electrostatics. PET-MAD's energies favour large dipoles more than r²SCAN's do, so it probably exaggerates differences between layers. The slab's free faces can set its gap. The melt's height is fixed by an assumed volume for each oxide, which the added thickness mostly repeats.", "note": "This is one small glass. Its step scatters from glass to glass by 0.6 to 1.2 V, depending on the layer, so only the mean of many is a prediction. A state's shares are as the DFT code divides it among the atoms, and another division would give other shares.", "zero_of_the_shifts": "The blank only adds HfO₂ to HfO₂, which should shift nothing, yet its vacuum step lies 0.26 ± 0.05 V from that of the stack with no layer, for an unknown cause. So the zero of these shifts is unsure by about that much, and those from the blank were mostly more negative than the measured ones.", "threshold_shift_of_all_cells_V": {"mean": -1.12, "standard_error": 0.103, "cells": 126, "mean_from_the_stack_with_no_layer": -0.86}, "r2SCAN": {"vacuum_step_hafnia_less_silica_eV": -0.521, "slab_gap_eV": 3.346, "highest_filled_state_shares": {"Si": 0.05, "O": 0.93, "Hf": 0.0, "Cs": 0.01, "Nb": 0.0}, "lowest_empty_state_shares": {"Si": 0.01, "O": 0.31, "Hf": 0.04, "Cs": 0.0, "Nb": 0.64}, "threshold_shift_V": -0.639, "largest_force_left_eV_per_angstrom": 0.075, "dopants": {"Cs": {"effective_coordination_number": 7.27, "oxygen_bond_angstrom": 3.202, "share_of_its_oxygens_on_Si": 0.6, "share_of_its_oxygens_on_Hf": 0.32}, "Nb": {"effective_coordination_number": 4.75, "oxygen_bond_angstrom": 1.93, "share_of_its_oxygens_on_Si": 0.11, "share_of_its_oxygens_on_Hf": 0.78}}, "Si_O_Si_bridges": 46, "oxygens_on_one_Si": 4, "O_O_bonds": 0}, "structure_from_the_learned_potentials": {"cell_angstrom": [10.5, 10.5, 31.0], "elements": "Si Si O O Si O Si O Si Si O O O O O O Si O O Si O O Si O O O O O Si O O O O Si O O Si Si O O Si O Si Si O O Si Si O O O O O O Si O O O O O O O Si O O Si O Si Si O O Si O O O O O O Hf O Hf O O O Hf O O O O O O O Hf O O Hf O O O Hf O Hf Hf Hf Hf O Hf O Hf Hf O Hf O O O O O Hf O O Hf Hf O O Hf Hf O O O O O O O O O Hf Hf O O O Hf O Hf Hf Cs O O O O O O Cs O O O Nb Nb O Cs O Nb Nb O Cs", "tags": "01010000111000011101111001001111111001100001110001010110001110011110111022211112211121111122122211112122122121122121211221212111121112221121111211111111111111111111", "positions_angstrom": [[4.026, 0.804, 6.414], [8.995, 4.215, 11.15], [7.85, 9.579, 5.568], [7.723, 6.871, 9.988], [6.425, 9.243, 6.325], [7.815, 1.216, 8.781], [9.622, 6.257, 6.243], [5.628, 2.714, 9.061], [4.834, 7.833, 11.008], [2.822, 2.5, 10.918], [1.468, 5.52, 12.065], [0.784, 2.546, 5.723], [5.471, 4.987, 5.774], [0.204, 5.222, 5.542], [9.85, 6.064, 7.862], [5.215, 7.593, 9.454], [6.932, 2.069, 9.832], [1.868, 9.964, 9.849], [6.724, 6.075, 7.835], [6.342, 6.454, 9.287], [10.008, 4.638, 9.943], [3.638, 3.841, 10.493], [0.983, 4.143, 12.752], [9.876, 7.841, 5.896], [8.093, 5.905, 5.733], [4.708, 9.409, 11.209], [2.8, 4.302, 5.662], [1.184, 4.244, 7.735], [7.643, 6.867, 11.602], [6.318, 1.05, 10.909], [1.652, 6.098, 9.487], [2.113, 1.998, 9.568], [8.003, 10.376, 12.857], [4.747, 4.038, 9.335], [5.727, 5.132, 9.996], [3.598, 0.368, 7.947], [8.024, 10.09, 8.691], [1.909, 6.649, 10.998], [6.053, 7.196, 11.949], [4.524, 2.376, 6.258], [1.084, 0.961, 6.026], [5.212, 10.276, 5.941], [9.383, 9.387, 6.137], [8.741, 9.537, 11.694], [8.638, 7.973, 12.206], [7.185, 1.078, 15.04], [1.238, 4.073, 6.124], [2.177, 0.593, 8.736], [4.113, 4.438, 7.915], [8.825, 10.193, 18.433], [6.049, 7.687, 5.927], [3.473, 7.014, 11.328], [2.629, 0.649, 5.545], [8.077, 9.559, 10.21], [6.809, 10.31, 14.038], [6.734, 9.429, 7.928], [9.28, 9.691, 7.743], [1.032, 0.646, 7.614], [7.905, 3.145, 10.588], [1.898, 2.923, 12.166], [2.091, 9.972, 12.612], [10.432, 10.447, 5.444], [4.257, 4.004, 6.357], [5.458, 0.339, 13.244], [8.141, 5.369, 11.979], [1.276, 9.563, 11.354], [10.221, 10.124, 11.51], [0.467, 5.274, 8.755], [5.066, 0.402, 11.704], [1.011, 7.943, 11.211], [3.862, 1.426, 11.469], [6.55, 6.152, 6.24], [5.538, 9.773, 24.744], [8.004, 8.353, 23.401], [2.989, 9.896, 24.857], [7.644, 2.124, 17.706], [0.481, 3.254, 18.21], [0.203, 0.776, 22.784], [8.92, 3.559, 18.031], [0.012, 9.924, 24.9], [9.84, 1.35, 24.547], [2.714, 10.015, 21.266], [0.336, 8.197, 22.896], [9.218, 2.738, 22.657], [9.607, 4.687, 24.414], [0.359, 0.844, 19.974], [8.866, 2.978, 20.075], [5.968, 0.03, 17.534], [8.01, 5.252, 18.368], [0.138, 5.101, 22.734], [3.1, 6.554, 24.785], [8.028, 4.502, 23.23], [9.374, 1.372, 21.29], [0.604, 3.013, 24.694], [8.473, 6.379, 24.875], [6.76, 9.958, 23.174], [4.536, 2.547, 17.73], [3.524, 2.938, 21.162], [5.354, 5.029, 22.704], [3.138, 0.997, 17.071], [5.568, 1.297, 22.938], [4.758, 8.475, 17.998], [4.243, 8.236, 24.295], [1.933, 3.009, 23.168], [4.147, 1.034, 20.836], [2.756, 8.263, 22.881], [1.645, 9.959, 23.251], [1.076, 5.782, 17.24], [4.295, 1.05, 24.548], [6.935, 10.296, 19.336], [0.46, 8.245, 19.055], [9.665, 8.028, 24.452], [0.413, 6.439, 24.756], [3.577, 9.53, 16.877], [2.834, 4.801, 22.94], [0.897, 3.021, 21.388], [5.821, 1.74, 25.556], [9.254, 4.57, 21.3], [2.442, 6.498, 21.114], [8.691, 2.959, 25.256], [6.969, 6.328, 23.357], [4.047, 4.963, 20.898], [8.079, 0.869, 23.826], [7.745, 6.033, 21.249], [4.363, 4.937, 24.449], [1.422, 6.424, 19.117], [1.097, 0.092, 17.19], [6.804, 8.244, 18.894], [2.92, 1.25, 19.157], [3.519, 3.014, 24.618], [7.907, 10.455, 21.243], [3.159, 7.736, 18.986], [5.904, 1.323, 20.104], [5.592, 6.766, 24.731], [2.773, 1.145, 23.026], [1.726, 6.463, 23.186], [1.774, 2.848, 19.664], [5.26, 8.587, 22.515], [6.051, 4.292, 25.236], [10.435, 5.469, 20.007], [3.683, 8.252, 20.945], [2.7, 4.645, 19.292], [6.692, 6.294, 19.453], [6.88, 2.806, 24.316], [8.354, 6.969, 15.835], [1.193, 4.312, 14.327], [6.11, 3.826, 16.204], [4.863, 9.555, 19.816], [5.32, 6.487, 17.605], [6.611, 8.925, 14.729], [9.735, 3.912, 16.152], [4.808, 3.819, 13.573], [5.072, 6.736, 20.679], [4.517, 1.291, 15.601], [5.417, 4.58, 19.42], [0.142, 10.024, 18.632], [4.812, 4.458, 17.407], [3.354, 4.72, 16.368], [0.028, 0.976, 14.359], [9.968, 3.679, 12.342], [1.106, 4.107, 16.302], [6.124, 1.695, 16.531], [1.96, 2.426, 16.246], [3.573, 8.245, 14.326]]}, "structure_after_r2SCAN": {"cell_angstrom": [10.5, 10.5, 31.0], "elements": "Si Si O O Si O Si O Si Si O O O O O O Si O O Si O O Si O O O O O Si O O O O Si O O Si Si O O Si O Si Si O O Si Si O O O O O O Si O O O O O O O Si O O Si O Si Si O O Si O O O O O O Hf O Hf O O O Hf O O O O O O O Hf O O Hf O O O Hf O Hf Hf Hf Hf O Hf O Hf Hf O Hf O O O O O Hf O O Hf Hf O O Hf Hf O O O O O O O O O Hf Hf O O O Hf O Hf Hf Cs O O O O O O Cs O O O Nb Nb O Cs O Nb Nb O Cs", "tags": "01010000111000011101111001001111111001100001110001010110001110011110111022211112211121111122122211112122122121122121211221212111121112221121111211111111111111111111", "positions_angstrom": [[4.026, 0.804, 6.414], [9.021, 4.221, 11.163], [7.85, 9.579, 5.568], [7.732, 6.894, 9.966], [6.425, 9.243, 6.325], [7.815, 1.216, 8.781], [9.622, 6.257, 6.243], [5.628, 2.714, 9.061], [4.845, 7.852, 11.001], [2.842, 2.497, 10.922], [1.468, 5.528, 12.053], [0.784, 2.546, 5.723], [5.471, 4.987, 5.774], [0.204, 5.222, 5.542], [9.85, 6.064, 7.862], [5.221, 7.608, 9.446], [6.944, 2.083, 9.835], [1.885, 9.951, 9.836], [6.724, 6.075, 7.835], [6.345, 6.466, 9.285], [10.034, 4.623, 9.95], [3.645, 3.841, 10.491], [1.019, 4.152, 12.766], [9.876, 7.841, 5.896], [8.093, 5.905, 5.733], [4.728, 9.428, 11.217], [2.8, 4.302, 5.662], [1.184, 4.244, 7.735], [7.668, 6.893, 11.58], [6.338, 1.066, 10.915], [1.645, 6.119, 9.48], [2.134, 1.99, 9.572], [8.052, 10.402, 12.844], [4.754, 4.042, 9.338], [5.734, 5.141, 9.987], [3.598, 0.368, 7.947], [8.024, 10.09, 8.691], [1.919, 6.659, 10.997], [6.08, 7.231, 11.929], [4.524, 2.376, 6.258], [1.084, 0.961, 6.026], [5.212, 10.276, 5.941], [9.383, 9.387, 6.137], [8.773, 9.556, 11.683], [8.672, 7.99, 12.184], [7.318, 1.104, 15.029], [1.238, 4.073, 6.124], [2.177, 0.593, 8.736], [4.113, 4.438, 7.915], [9.096, 10.181, 18.514], [6.049, 7.687, 5.927], [3.483, 7.033, 11.314], [2.629, 0.649, 5.545], [8.089, 9.564, 10.208], [6.89, 10.341, 14.05], [6.734, 9.429, 7.928], [9.28, 9.691, 7.743], [1.032, 0.646, 7.614], [7.927, 3.153, 10.592], [1.893, 2.919, 12.148], [2.121, 10.005, 12.598], [10.432, 10.447, 5.444], [4.257, 4.004, 6.357], [5.52, 0.342, 13.256], [8.17, 5.398, 11.955], [1.297, 9.575, 11.349], [10.25, 10.144, 11.486], [0.467, 5.274, 8.755], [5.099, 0.415, 11.721], [1.03, 7.956, 11.228], [3.885, 1.436, 11.5], [6.55, 6.152, 6.24], [5.856, 9.744, 24.809], [8.322, 8.325, 23.467], [3.306, 9.868, 24.922], [7.96, 2.163, 17.661], [0.824, 3.206, 18.221], [0.516, 0.742, 22.844], [9.24, 3.549, 18.107], [0.329, 9.896, 24.965], [10.158, 1.321, 24.612], [3.006, 9.986, 21.325], [0.649, 8.162, 22.961], [9.537, 2.705, 22.726], [9.925, 4.659, 24.48], [0.65, 0.801, 20.04], [9.195, 2.924, 20.135], [6.285, 0.014, 17.601], [8.3, 5.225, 18.42], [0.451, 5.072, 22.799], [3.417, 6.526, 24.85], [8.346, 4.473, 23.296], [9.675, 1.322, 21.366], [0.921, 2.984, 24.759], [8.791, 6.351, 24.94], [7.077, 9.93, 23.239], [4.829, 2.516, 17.81], [3.804, 2.916, 21.229], [5.676, 4.981, 22.769], [3.356, 0.993, 17.125], [5.886, 1.269, 23.004], [5.037, 8.452, 18.053], [4.561, 8.208, 24.361], [2.251, 2.98, 23.233], [4.432, 1.012, 20.878], [3.074, 8.235, 22.946], [1.962, 9.931, 23.316], [1.34, 5.753, 17.301], [4.613, 1.021, 24.613], [7.212, 10.239, 19.413], [0.749, 8.211, 19.14], [9.983, 8.0, 24.517], [0.731, 6.411, 24.821], [3.846, 9.535, 16.975], [3.151, 4.773, 23.006], [1.189, 2.995, 21.468], [6.138, 1.712, 25.621], [9.573, 4.51, 21.379], [2.741, 6.466, 21.175], [9.008, 2.931, 25.321], [7.287, 6.3, 23.423], [4.354, 4.942, 20.968], [8.396, 0.841, 23.892], [8.069, 5.995, 21.302], [4.68, 4.908, 24.515], [1.712, 6.398, 19.166], [1.344, 0.061, 17.243], [7.07, 8.2, 18.966], [3.188, 1.263, 19.209], [3.837, 2.985, 24.684], [8.188, 10.413, 21.314], [3.459, 7.69, 19.051], [6.194, 1.294, 20.155], [5.909, 6.737, 24.797], [3.091, 1.117, 23.092], [2.044, 6.435, 23.252], [2.059, 2.862, 19.742], [5.574, 8.572, 22.579], [6.369, 4.264, 25.301], [10.77, 5.361, 20.051], [3.986, 8.225, 21.009], [3.031, 4.628, 19.337], [6.999, 6.258, 19.533], [7.198, 2.778, 24.382], [8.299, 6.695, 15.665], [1.337, 4.312, 14.33], [6.307, 3.846, 16.256], [5.142, 9.532, 19.87], [5.587, 6.448, 17.66], [6.72, 8.95, 14.745], [9.991, 3.904, 16.217], [4.631, 3.581, 13.802], [5.383, 6.71, 20.774], [4.748, 1.248, 15.686], [5.717, 4.56, 19.489], [0.412, 9.988, 18.701], [5.044, 4.454, 17.487], [3.565, 4.669, 16.452], [0.058, 0.979, 14.432], [9.984, 3.713, 12.385], [1.365, 4.084, 16.336], [6.366, 1.69, 16.62], [2.218, 2.4, 16.18], [3.684, 8.372, 14.347]]}, "run_times": ["melt and quench of 2 cells with the learned potential PET-MAD, 64 runs (164 atoms): 2,175 to 7,073 s each on 4 vCPUs (AMD EPYC, Intel Xeon).", "r²SCAN relaxation, 127 runs (164 atoms): 113 to 1,420 s each on 16 vCPUs (AMD EPYC, Intel Xeon).", "HSE06 single point, 4 runs (164 atoms): 481 to 994 s each on 16 vCPUs (AMD EPYC, Intel Xeon)."]}